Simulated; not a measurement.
{"material": "TaMoN on 3C-SiC(001)", "family": "contacts to silicon carbide", "design": {"semiconductor": "3C-SiC", "face": "(001)", "contact": "TaMoN"}, "name": "TaMoN on 3C-SiC(001)", "semiconductor": "3C-SiC", "semiconductor_face": "(001)", "contact": "TaMoN", "contact_structure": "relaxed from COD 1525430", "contact_space_group": "P4/nmm", "spin": "none, so any magnetic order is left out", "terminating_element": null, "segregated_element": null, "method": "Periodic cells of alternating semiconductor and contact, each with two interfaces and its own orientation of the contact, which takes the strain. The learned potential PET-MAD chose each cell's endings and arrangement. Our DFT code then relaxed all but the semiconductor's middle in r²SCAN (PAW, 480 eV). A barrier joins r²SCAN's Fermi level to the bulk's HSE06 band edges through the electrostatic potential in that middle, with spin–orbit coupling in the valence edge. It and the interface energy are means of the cell's two interfaces. The interface energy is against the bulk semiconductor and the strained contact, whose strain energy is the learned potential's, at the chemical potentials given, which are in the middle of any range that is left free, and against the pure element for any added atoms. That with no reservoir has each cell at the potentials that favour it least, of those that the two crystals allow. A relaxation has settled once its forces are under 0.12 eV/Å and the next step promises under 0.03 eV, or once they are under 0.35 eV/Å and two steps have gained under 0.03 eV.", "check_against_measurements": {"summary": "This method failed its comparison with measurements on such contacts. Against 8 published barriers of cleanly laid or reacted contacts on bare 6H-SiC, it was 0.39 eV off (root mean square), and 0.18 eV too high on average. Seven more, on oxygen-covered 3C-SiC, were 0.71 eV too low. Over all 15, the difference between two contacts was 0.51 eV off, which is worse than the 0.41 eV of predicting none, and had the right sign in only 12 of 23 pairs that differ by 0.2 eV or more. Most compounds, and interface energies, are unchecked. The calculated gaps are 0.11 to 0.14 eV under the measured ones in Hara's thesis (Kyoto University). So these values are this method's, and aren't known to be a real contact's.", "properties": {}}, "notes": ["with one cell, the barrier is that of the arrangement found, and another search could give a different one", "every interface is clean and at 0 K; the search lets the outer 3 to 4 Å of each crystal mix, which for a reactive metal can take up most or all of the contact, as that may be only 11 Å thick", "the search is short and can miss the lowest arrangement, and the barriers have no image lowering or band bending", "the k-mesh is shifted to leave out the zone's centre, so states at a band's very edge aren't sampled; a negative barrier means that the Fermi level lies in the band, and its size is rough", "VASP supplied the band edges' small steps from the k-mesh to the true extrema, and the spin–orbit shift"], "electron_barrier_eV": 0.82, "hole_barrier_eV": 1.4, "hse06_band_gap_eV": 2.22, "interface_energy_J_per_m2": 0.05, "interface_energy_with_no_reservoir_J_per_m2": 3.35, "values_are": "means over the cells", "cells_without_a_result": 0, "barrier_standard_error_eV": 0.27, "barrier_standard_error_is": "from the 0.27 eV by which such a contact's cells usually scatter", "chemical_potentials_against_the_elements_eV": {"Si": -0.36, "C": -0.36, "Ta": -0.89, "Mo": -0.89, "N": -0.89}, "cells": [{"contact_face": "(001)", "contact_strains_percent": [0.1, 0.1], "area_angstrom2": 37.9, "formula": "C40Mo16N28Si44Ta24", "electron_barrier_eV": 0.82, "hole_barrier_eV": 1.4, "interface_energy_J_per_m2": 0.05, "k_mesh": [4, 4, 1], "largest_force_eV_per_angstrom": 0.094, "relaxation_settled": true, "thickest_mixed_layer_angstrom": 0.0, "contact_atoms": 68, "contact_atoms_over_3.6_angstrom_from_the_semiconductors": 48, "structure_from_the_learned_potential": {"lattice_angstrom": [[6.157, 0.0, 0.0], [0.0, 6.157, 0.0], [-0.59, -0.004, 45.149]], "species": ["Ta", "Ta", "Ta", "Ta", "N", "N", "N", "N", "N", "N", "N", "N", "Ta", "Ta", "Ta", "Ta", "N", "N", "Si", "Si", "Si", "Si", "C", "C", "C", "C", "Si", "Si", "Si", "Si", "C", "C", "C", "C", "Si", "Si", "Si", "Si", "C", "C", "C", "C", "Si", "Si", "Si", "Si", "C", "C", "C", "C", "Si", "Si", "Si", "Si", "C", "C", "C", "C", "Si", "Si", "Si", "Si", "C", "C", "C", "C", "Si", "Si", "Si", "Si", "C", "C", "C", "C", "Si", "Si", "Si", "Si", "C", "C", "C", "C", "Si", "Si", "Si", "Si", "C", "C", "C", "C", "Si", "Si", "Si", "Si", "C", "C", "C", "C", "Si", "Si", "Si", "Si", "N", "N", "Ta", "Ta", "Ta", "Ta", "N", "N", "N", "N", "N", "N", "N", "N", "Ta", "Ta", "Ta", "Ta", "Mo", "Mo", "Mo", "Mo", "Mo", "Mo", "Mo", "Mo", "Ta", "Ta", "Ta", "Ta", "N", "N", "N", "N", "N", "N", "N", "N", "Ta", "Ta", "Ta", "Ta", "Mo", "Mo", "Mo", "Mo", "Mo", "Mo", "Mo", "Mo"], "cartesian_positions_angstrom": [[1.572, 6.162, -15.486], [1.572, 3.083, -15.486], [4.6, 6.162, -15.484], [4.6, 3.084, -15.484], [0.008, 4.623, -15.252], [0.008, 1.545, -15.252], [3.087, 4.623, -15.218], [3.087, 1.545, -15.218], [1.563, 0.006, -13.25], [1.563, 3.085, -13.25], [4.609, 3.088, -13.248], [4.609, 0.009, -13.248], [0.007, 4.624, -12.994], [0.007, 1.545, -12.994], [3.081, 4.619, -12.716], [3.081, 1.54, -12.716], [6.155, 4.623, -11.088], [6.155, 1.545, -11.088], [1.596, 4.622, -10.369], [1.596, 1.544, -10.369], [4.561, 4.624, -10.364], [4.561, 1.545, -10.364], [1.572, 3.083, -9.263], [1.571, 6.162, -9.263], [4.583, 3.084, -9.261], [4.583, 0.005, -9.261], [6.156, 0.005, -8.194], [-0.0, 3.083, -8.194], [3.077, 0.004, -8.149], [3.078, 3.083, -8.148], [-0.0, 1.544, -7.096], [-0.0, 4.622, -7.097], [3.077, 4.622, -7.064], [3.077, 1.543, -7.065], [4.622, 1.541, -5.992], [4.622, 4.62, -5.992], [1.534, 1.541, -5.991], [1.534, 4.62, -5.991], [1.536, 0.002, -4.9], [1.536, 3.08, -4.899], [4.62, 0.002, -4.9], [4.62, 3.08, -4.9], [3.079, 3.079, -3.81], [3.079, 0.0, -3.81], [6.157, 3.079, -3.81], [6.157, 0.0, -3.81], [3.079, 4.618, -2.721], [3.079, 1.539, -2.721], [6.157, 4.618, -2.721], [6.157, 1.539, -2.721], [4.618, 1.539, -1.633], [4.618, 4.618, -1.633], [1.539, 1.539, -1.633], [1.539, 4.618, -1.633], [4.618, 3.079, -0.544], [4.618, 0.0, -0.544], [1.539, 3.079, -0.544], [1.539, 0.0, -0.544], [0.0, 0.0, 0.544], [0.0, 3.079, 0.544], [3.079, 0.0, 0.544], [3.079, 3.079, 0.544], [0.0, 1.539, 1.633], [0.0, 4.618, 1.633], [3.079, 1.539, 1.633], [3.079, 4.618, 1.633], [1.539, 4.618, 2.721], [1.539, 1.539, 2.721], [4.618, 4.618, 2.721], [4.618, 1.539, 2.721], [1.539, 0.0, 3.81], [1.539, 3.079, 3.81], [4.618, 0.0, 3.81], [4.618, 3.079, 3.81], [3.079, 3.077, 4.898], [3.079, -0.002, 4.9], [6.157, 3.077, 4.9], [6.158, -0.003, 4.898], [-0.001, 1.534, 5.988], [3.078, 1.539, 5.989], [3.078, 4.614, 5.99], [-0.0, 4.617, 5.99], [4.618, 1.534, 7.08], [4.618, 4.616, 7.081], [1.539, 4.613, 7.081], [1.539, 1.537, 7.08], [1.545, 6.154, 8.166], [4.625, 3.075, 8.167], [4.61, 6.154, 8.175], [1.533, 3.074, 8.175], [3.086, 3.073, 9.245], [0.006, 6.151, 9.245], [3.072, 6.152, 9.277], [6.153, 3.073, 9.277], [3.075, 4.576, 10.354], [3.076, 1.57, 10.354], [6.153, 1.498, 10.353], [6.154, 4.648, 10.355], [4.608, 1.509, 11.476], [1.529, 1.557, 11.476], [4.607, 4.636, 11.476], [1.529, 4.588, 11.476], [4.882, 3.072, 12.276], [1.804, 6.151, 12.276], [0.898, 3.073, 13.665], [3.976, 6.152, 13.665], [4.027, 3.072, 14.129], [0.948, 6.15, 14.129], [2.492, 4.557, 14.339], [5.571, 1.478, 14.339], [5.571, 4.668, 14.34], [2.492, 1.589, 14.34], [4.018, -0.005, 16.274], [0.939, 3.074, 16.274], [0.981, 6.152, 16.302], [4.06, 3.074, 16.302], [2.499, 1.557, 16.544], [5.577, 4.636, 16.544], [2.499, 4.589, 16.544], [5.578, 1.511, 16.544], [4.036, 3.073, 18.446], [4.03, -0.006, 18.45], [0.951, 3.073, 18.45], [0.957, -0.005, 18.446], [5.573, 1.534, 19.954], [5.573, 4.612, 19.954], [2.494, 1.534, 19.954], [2.494, 4.613, 19.954], [4.038, 3.076, 21.796], [4.038, -0.002, 21.795], [0.96, 3.076, 21.795], [0.96, -0.002, 21.796], [5.578, 1.536, 22.136], [5.578, 4.615, 22.136], [2.499, 1.537, 22.137], [2.499, 4.615, 22.137], [4.037, 3.078, 24.072], [4.037, -0.001, 24.071], [0.959, 3.078, 24.071], [0.959, -0.001, 24.071], [5.576, 1.538, 24.406], [5.576, 4.617, 24.406], [2.497, 1.538, 24.41], [2.497, 4.617, 24.41], [4.033, 3.076, 26.257], [4.033, -0.003, 26.257], [0.951, 3.076, 26.256], [0.951, -0.002, 26.257], [5.57, 1.538, 27.764], [5.57, 4.616, 27.764], [2.492, 1.537, 27.755], [2.492, 4.616, 27.755]]}, "structure_relaxed_in_r2scan": {"lattice_angstrom": [[6.157, 0.0, 0.0], [0.0, 6.157, 0.0], [-0.597, -0.004, 45.025]], "species": ["Ta", "Ta", "Ta", "Ta", "N", "N", "N", "N", "N", "N", "N", "N", "Ta", "Ta", "Ta", "Ta", "N", "N", "Si", "Si", "Si", "Si", "C", "C", "C", "C", "Si", "Si", "Si", "Si", "C", "C", "C", "C", "Si", "Si", "Si", "Si", "C", "C", "C", "C", "Si", "Si", "Si", "Si", "C", "C", "C", "C", "Si", "Si", "Si", "Si", "C", "C", "C", "C", "Si", "Si", "Si", "Si", "C", "C", "C", "C", "Si", "Si", "Si", "Si", "C", "C", "C", "C", "Si", "Si", "Si", "Si", "C", "C", "C", "C", "Si", "Si", "Si", "Si", "C", "C", "C", "C", "Si", "Si", "Si", "Si", "C", "C", "C", "C", "Si", "Si", "Si", "Si", "N", "N", "Ta", "Ta", "Ta", "Ta", "N", "N", "N", "N", "N", "N", "N", "N", "Ta", "Ta", "Ta", "Ta", "Mo", "Mo", "Mo", "Mo", "Mo", "Mo", "Mo", "Mo", "Ta", "Ta", "Ta", "Ta", "N", "N", "N", "N", "N", "N", "N", "N", "Ta", "Ta", "Ta", "Ta", "Mo", "Mo", "Mo", "Mo", "Mo", "Mo", "Mo", "Mo"], "cartesian_positions_angstrom": [[1.592, 6.159, -15.43], [1.586, 3.08, -15.429], [4.578, 6.159, -15.427], [4.583, 3.08, -15.428], [0.007, 4.622, -15.202], [0.007, 1.539, -15.202], [3.085, 4.618, -15.156], [3.085, 1.544, -15.156], [1.567, 0.002, -13.198], [1.566, 3.08, -13.197], [4.604, 3.08, -13.196], [4.603, 0.002, -13.197], [0.008, 4.619, -12.97], [0.008, 1.541, -12.97], [3.082, 4.619, -12.641], [3.082, 1.541, -12.641], [6.156, 4.619, -11.084], [6.156, 1.54, -11.084], [1.604, 4.619, -10.371], [1.603, 1.54, -10.371], [4.553, 4.619, -10.369], [4.553, 1.54, -10.369], [1.576, 3.079, -9.266], [1.576, 6.158, -9.266], [4.581, 3.08, -9.265], [4.581, 0.001, -9.265], [6.157, 0.001, -8.202], [0.0, 3.079, -8.202], [3.078, 0.001, -8.153], [3.078, 3.079, -8.153], [0.0, 1.54, -7.102], [0.0, 4.618, -7.102], [3.078, 4.618, -7.07], [3.078, 1.54, -7.07], [4.622, 1.54, -5.994], [4.622, 4.618, -5.994], [1.535, 1.54, -5.994], [1.535, 4.618, -5.994], [1.536, 0.0, -4.902], [1.536, 3.079, -4.902], [4.622, 0.0, -4.902], [4.622, 3.079, -4.902], [3.079, 3.079, -3.81], [3.079, 0.0, -3.81], [6.157, 3.079, -3.81], [6.157, 0.0, -3.81], [3.079, 4.618, -2.721], [3.079, 1.539, -2.721], [6.157, 4.618, -2.721], [6.157, 1.539, -2.721], [4.618, 1.539, -1.633], [4.618, 4.618, -1.633], [1.539, 1.539, -1.633], [1.539, 4.618, -1.633], [4.618, 3.079, -0.544], [4.618, 0.0, -0.544], [1.539, 3.079, -0.544], [1.539, 0.0, -0.544], [0.0, 0.0, 0.544], [0.0, 3.079, 0.544], [3.079, 0.0, 0.544], [3.079, 3.079, 0.544], [0.0, 1.539, 1.633], [0.0, 4.618, 1.633], [3.079, 1.539, 1.633], [3.079, 4.618, 1.633], [1.539, 4.618, 2.721], [1.539, 1.539, 2.721], [4.618, 4.618, 2.721], [4.618, 1.539, 2.721], [1.539, 0.0, 3.81], [1.539, 3.079, 3.81], [4.618, 0.0, 3.81], [4.618, 3.079, 3.81], [3.08, 3.078, 4.903], [3.079, 0.0, 4.906], [6.158, 3.078, 4.906], [6.159, -0.0, 4.903], [0.004, 1.536, 6.0], [3.082, 1.542, 6.0], [3.082, 4.615, 5.999], [0.004, 4.62, 6.0], [4.623, 1.538, 7.094], [4.622, 4.618, 7.093], [1.544, 4.616, 7.093], [1.544, 1.54, 7.094], [1.555, 6.156, 8.185], [4.634, 3.078, 8.185], [4.617, 6.156, 8.192], [1.538, 3.078, 8.192], [3.095, 3.077, 9.26], [0.016, 6.156, 9.26], [3.08, 6.156, 9.301], [6.158, 3.077, 9.301], [3.087, 4.577, 10.377], [3.087, 1.578, 10.377], [6.166, 1.498, 10.377], [6.166, 4.656, 10.376], [4.621, 1.525, 11.493], [1.543, 1.551, 11.493], [4.621, 4.629, 11.493], [1.542, 4.603, 11.493], [4.929, 3.077, 12.308], [1.851, 6.156, 12.308], [0.874, 3.077, 13.647], [3.952, 6.155, 13.647], [3.954, 3.076, 14.097], [0.876, 6.155, 14.097], [2.461, 4.542, 14.316], [5.54, 1.463, 14.316], [5.54, 4.69, 14.316], [2.461, 1.611, 14.316], [3.996, -0.002, 16.232], [0.918, 3.076, 16.232], [0.962, 6.155, 16.249], [4.04, 3.076, 16.249], [2.483, 1.561, 16.522], [5.562, 4.639, 16.522], [2.483, 4.592, 16.522], [5.562, 1.513, 16.522], [4.018, 3.076, 18.405], [4.014, -0.002, 18.42], [0.936, 3.076, 18.42], [0.939, -0.002, 18.405], [5.557, 1.535, 19.915], [5.557, 4.617, 19.915], [2.479, 1.538, 19.915], [2.479, 4.614, 19.915], [4.019, 3.076, 21.77], [4.026, -0.002, 21.768], [0.948, 3.076, 21.768], [0.941, -0.002, 21.77], [5.563, 1.538, 22.096], [5.563, 4.615, 22.096], [2.484, 1.536, 22.096], [2.484, 4.616, 22.096], [4.026, 3.076, 24.023], [4.025, -0.002, 24.025], [0.947, 3.076, 24.025], [0.948, -0.002, 24.023], [5.565, 1.539, 24.34], [5.564, 4.614, 24.34], [2.486, 1.535, 24.339], [2.486, 4.617, 24.339], [4.028, 3.076, 26.204], [4.025, -0.003, 26.204], [0.944, 3.076, 26.204], [0.947, -0.003, 26.205], [5.566, 1.538, 27.699], [5.566, 4.614, 27.699], [2.487, 1.535, 27.682], [2.487, 4.617, 27.682]]}}], "notes_on_the_results": {"notes": ["the search could add or remove atoms at the chemical potentials given, as if from a reservoir, and the interface energy includes what that gained; had the two crystals been their only source, with pure elements left over, the same cells would give 3.35 J/m², or less if those elements reacted in turn"]}, "run_times": ["structure search with the learned potential PET-MAD, 2 runs (152 to 187 atoms): 497 to 649 s each on 16 vCPUs (AMD EPYC).", "r²SCAN relaxation in our DFT code (152 atoms): 114 s on 16 vCPUs (AMD EPYC).", "r²SCAN single point in our DFT code (152 atoms): 591 s on 16 vCPUs (Intel Xeon)."]}